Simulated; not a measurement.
{"material": "amorphous WO₃", "defect": "interstitial O", "method": "These results are calculated by density functional theory, in the hybrid HSE06 unless a key names another functional. The film is modelled by 6 periodic cells, with no surface, which were chosen from 7 for a low energy and a wide gap. First the learned potential PET-MAD-S 1.6 quenched them from the melt at about 70 K/ps, with springs to keep hot anions from pairing. r²SCAN then aged each by keeping whichever of over 100 local disturbances lowered it, and r²SCAN+rVV10 relaxed it to zero stress. Plain r²SCAN then relaxed its atoms once more. Each site is a random hollow of a cell. The film only relaxes about the defect, and isn't melted or annealed with it. The search can move the defect by a bond or more, and to another place at each charge. Our plane-wave PAW DFT code relaxed each charge at fixed volume and spin, first in r²SCAN (500 eV) from distorted starts and from the neighbouring charges' structures, and then in HSE06 (450 eV) from the best of those, at Γ. Spin–orbit coupling and zero-point motion are left out. Charged cells have Kumagai and Oba's correction, and vertical levels that of Gake et al., both in our own code, with the film's dielectric constants from perturbation theory in r²SCAN, at Γ in one to three of its cells.", "known_error": "In our tests, mostly on vacancies, H and main-group guests in oxides and nitrides, a site's thermodynamic level in HSE06 moved by 0.05 eV in VASP at the same structures (root mean square), by 0.2 in a cell four times as large, and by 0.2 with 60% more starts, which moved a mean of six sites by 0.1. Most hardly moved, and a few by 1 eV or more. Those starts moved HSE06's vertical levels by 0.4 eV, and formation energies in both HSE06 and r²SCAN by 0.2, apart from two sites in Si₃N₄. Where we compared them, HSE06's gaps of such cells lay from about 1.5 eV under measured ones (SiO₂ and AlN) to about 1 over (Nb₂O₅), so whether a level near an edge is in a real film's gap isn't settled.", "check_against_measurements": "In HSE06, eleven vertical levels in amorphous oxides were 0.9 eV from measured absorption, photoemission and detrapping energies (root mean square), which misses our bar of 0.6, though an absorption also has the attraction that these leave out. The error in a change was 1.2 eV, against 2.1 for predicting none. HSE06's thermodynamic levels in two silicate glasses failed against redox potentials in melts: under 80% of pairs were in order, and changes were worse than predicting none. A melt compensates each charge and these cells don't, and the errors follow the defect's charge, by about 1 eV for each unit.", "definitions": "A level is the Fermi level at which two relaxed charges are equal in energy, whatever barrier lies between them. A vertical level keeps the atoms of its first charge, and has no attraction between electron and hole. Each method's edges are its own highest filled and lowest empty levels of the same cell with nothing added. They can be tail states, and they and the film's own traps can lie on the miscoordinated atoms that a fast quench leaves. U is the level at which a charge gains an electron less that at which it loses one. It is given only at sites where every carrier is on or beside the defect, so its mean needn't be the difference of the mean levels. A carrier counts as spread if under about half of it lies in a sphere of 15 atoms' volume. So small a cell can't hold a shallow, hydrogen-like state. A state with no unpaired electron is spin-restricted. Each method has its own state of each charge, which is the lowest that it found, except that one with a spread carrier has to be 0.7 eV lower to count, and one with a carrier trapped elsewhere 0.5 eV. Charges that weren't tried can be lower, as the film itself can trap further carriers. A bond is any contact within 0.45 Å of the covalent radii's sum that no third atom bridges at over 80°. Formation energies have the Fermi level at the method's own valence edge, and exchange atoms with O₂ molecules. They leave out what the glass itself gained, where undoing the defect shows a gain. An atom's spin or share is that in its Voronoi cell.", "charges_tried": ["+1", "0", "−1", "−2"], "site": "1 of 6", "place_angstrom": [5.24, 3.94, 8.34], "the_host_cells_atoms_by_number_of_bonds_in_r2scan": {"O": {"1": 15, "2": 64, "3": 2}, "W": {"4": 1, "5": 11, "6": 15}}, "structure_before_relaxing_made_from_the_r2scan_host": {"lattice_angstrom": [[7.698, -0.561, 0.898], [-0.561, 14.321, 0.004], [0.907, 0.011, 14.801]], "positions_angstrom": {"O1": [1.35, 9.5, 7.92], "O2": [3.73, 1.76, 2.95], "O3": [6.06, 6.35, 1.94], "O4": [3.58, 9.76, 12.14], "O5": [6.29, 10.19, 11.89], "O6": [10.1, 3.61, 9.81], "O7": [5.3, 1.0, 10.21], "O8": [7.81, 2.11, 10.06], "O9": [10.26, 9.09, 4.66], "O10": [-0.92, -0.09, 4.93], "O11": [8.85, 5.37, 15.01], "O12": [6.98, 7.35, 10.54], "O13": [1.47, 10.93, 5.85], "O14": [10.16, 1.88, 11.82], "O15": [6.04, 0.47, 13.98], "O16": [12.64, 7.96, 5.04], "O17": [3.41, 7.59, 2.33], "O18": [2.94, 11.73, 7.85], "O19": [9.33, 4.67, 7.25], "O20": [7.71, 2.51, 12.82], "O21": [6.68, 5.74, 7.9], "O22": [13.32, 10.51, 4.89], "O23": [8.38, 12.3, 5.19], "O24": [4.68, 11.65, 13.75], "O25": [2.79, 12.42, 12.19], "O26": [9.25, 10.91, 2.98], "O27": [7.54, -0.59, 10.08], "O28": [14.45, 11.84, 2.8], "O29": [15.32, 9.04, 5.65], "O30": [7.5, 1.92, 3.49], "O31": [13.77, 7.51, 7.34], "O32": [2.96, 8.09, 13.92], "O33": [8.05, 4.69, 2.91], "O34": [3.86, 0.63, 12.33], "O35": [0.86, 11.74, 9.44], "O36": [11.8, 11.4, 2.44], "O37": [4.53, 11.26, 10.05], "O38": [1.59, 0.71, 1.72], "O39": [5.66, 7.35, 14.58], "O40": [6.41, 5.96, 4.95], "O41": [5.16, 14.16, 3.34], "O42": [6.26, 4.53, 14.89], "O43": [10.97, 11.66, 4.98], "O44": [2.15, 10.61, 14.28], "O45": [1.21, 7.3, 3.85], "O46": [2.71, 8.28, 6.01], "O47": [2.48, 6.06, 0.59], "O48": [1.61, 8.01, 11.43], "O49": [3.02, 2.79, 6.29], "O50": [3.92, 9.3, 8.51], "O51": [3.57, -0.01, 6.26], "O52": [0.04, 13.15, 12.0], "O53": [5.75, 1.41, 7.74], "O54": [0.39, 8.53, 13.76], "O55": [9.5, 4.7, 12.18], "O56": [-0.97, 11.02, 7.58], "O57": [8.79, 0.45, 14.3], "O58": [4.68, 4.62, 6.33], "O59": [1.46, 1.26, 4.37], "O60": [5.32, 12.97, 8.17], "O61": [3.41, 4.15, 13.48], "O62": [2.15, 3.82, 3.98], "O63": [4.08, 6.82, 7.68], "O64": [5.48, 3.75, 3.25], "O65": [5.77, 1.68, 1.38], "O66": [7.61, 4.64, 10.55], "O67": [0.95, 3.47, 14.45], "O68": [15.32, 14.36, 8.68], "O69": [1.82, 7.13, 9.02], "O70": [3.18, 13.22, 14.75], "O71": [7.22, 6.05, 12.89], "O72": [12.82, 10.08, 7.37], "O73": [0.56, 13.01, 6.88], "O74": [9.86, 2.79, 2.2], "O75": [5.25, 1.82, 5.08], "O76": [3.35, 1.48, 8.54], "O77": [2.06, 13.84, 10.21], "O78": [3.59, 6.15, 4.65], "O79": [10.97, 9.08, 1.63], "O80": [5.22, 13.01, 11.88], "O81": [1.01, 10.56, 11.9], "W82": [2.88, 4.51, 5.45], "W83": [3.47, 1.08, 10.26], "W84": [5.54, 6.21, 6.75], "W85": [8.1, 6.28, 11.2], "W86": [1.76, 9.12, 12.82], "W87": [7.0, 0.78, 9.23], "W88": [1.99, 2.05, 2.68], "W89": [13.01, 11.81, 3.7], "W90": [4.63, 11.38, 8.18], "W91": [3.36, 11.4, 15.31], "W92": [4.3, 1.49, 6.63], "W93": [13.62, 8.93, 6.13], "W94": [6.47, 5.24, 3.3], "W95": [7.61, 1.66, 14.37], "W96": [0.75, 11.34, 7.63], "W97": [2.8, 7.82, 4.11], "W98": [1.26, 12.29, 11.23], "W99": [5.77, 1.7, 3.2], "W100": [4.83, 11.04, 11.89], "W101": [2.71, 8.23, 7.85], "W102": [3.22, 7.78, 0.5], "W103": [7.18, 5.96, 14.72], "W104": [0.7, -0.03, 5.43], "W105": [4.22, 13.72, 13.23], "W106": [9.05, 3.36, 11.13], "W107": [2.44, 4.53, 14.81], "W108": [9.48, 10.79, 4.98], "O109": [5.24, 3.94, 8.34]}}, "gap_in_hse06_ev": 3.86, "gap_in_r2scan_ev": 2.8, "levels": [{"charges": "+1/0", "above_valence_edge_in_hse06_ev": 2.48, "below_conduction_edge_in_hse06_ev": 1.37, "above_valence_edge_in_r2scan_ev": 1.65}, {"charges": "0/−1", "above_valence_edge_in_hse06_ev": 2.33, "below_conduction_edge_in_hse06_ev": 1.53, "above_valence_edge_in_r2scan_ev": 1.41, "notes_on_hse06": ["Here neither charge is the lowest anywhere in the gap."]}, {"charges": "−1/−2", "above_valence_edge_in_hse06_ev": 1.59, "below_conduction_edge_in_hse06_ev": 2.27, "above_valence_edge_in_r2scan_ev": 0.76}, {"charges": "+1/−1", "above_valence_edge_in_hse06_ev": 2.4, "below_conduction_edge_in_hse06_ev": 1.45, "above_valence_edge_in_r2scan_ev": 1.53}, {"charges": "0/−2", "above_valence_edge_in_hse06_ev": 1.96, "below_conduction_edge_in_hse06_ev": 1.9, "above_valence_edge_in_r2scan_ev": 1.09}, {"charges": "+1/−2", "above_valence_edge_in_hse06_ev": 2.13, "below_conduction_edge_in_hse06_ev": 1.72, "above_valence_edge_in_r2scan_ev": 1.28}], "vertical_levels": [{"from_charge": "0", "to_charge": "+1", "above_valence_edge_in_hse06_ev": 0.58, "below_conduction_edge_in_hse06_ev": 3.28}, {"from_charge": "−1", "to_charge": "−2", "above_valence_edge_in_hse06_ev": 3.98, "below_conduction_edge_in_hse06_ev": -0.12, "notes_on_hse06": ["Here it lies within the conduction band."]}], "u_by_charge_in_hse06_ev": {"0": -0.16, "−1": -0.74}, "states_in_hse06": [{"charge": "+1", "unpaired_electrons": 1, "carriers": "on or beside the defect", "lowest_of_the_charges_tried_at_fermi_levels": "below 2.13 eV", "formation_energy_in_hse06_ev": -1.07, "formation_energy_in_r2scan_ev": -0.44, "correction_included_in_hse06_ev": 0.12, "bonds_of_the_added_O": "O at 1.27, W at 2.36 Å", "O_atoms_that_moved_over_1.2_angstrom_and_may_have_moved_the_defect": 1, "new_bonds_between_anions": ["O6–O109 at 1.27 Å"], "atoms_with_most_spin": [{"atom": "O109", "spin": 0.54}, {"atom": "O6", "spin": 0.44, "from_the_added_atom_angstrom": 1.3, "bonds": "O at 1.27, W at 2.13 Å"}], "unpaired_electrons_tried_in_either_method": [1, 3], "starts": {"HSE06": 1, "r²SCAN": 27}, "largest_force_ev_per_angstrom": 0.028, "relaxed_positions_of_atoms_that_moved_over_0.15_angstrom": {"O2": [3.74, 1.99, 2.99], "O6": [10.43, 3.52, 10.37], "O7": [5.31, 1.2, 10.16], "O8": [7.89, 2.26, 9.95], "O14": [9.82, 1.64, 11.87], "O17": [3.21, 7.63, 2.33], "O20": [7.56, 2.45, 12.85], "O27": [7.47, -0.43, 10.06], "O45": [1.13, 7.38, 4.05], "O55": [9.43, 4.43, 12.53], "O56": [-0.87, 10.83, 7.61], "O57": [8.65, 0.39, 14.63], "O66": [7.74, 4.61, 10.7], "O76": [3.28, 1.34, 8.47], "O77": [2.21, 13.89, 10.22], "W87": [7.01, 0.93, 9.18], "W92": [4.19, 1.41, 6.71], "W95": [7.52, 1.62, 14.61], "W99": [5.75, 1.66, 3.35], "W106": [8.71, 3.19, 11.6], "O109": [3.82, 3.45, 9.67]}}, {"charge": "0", "unpaired_electrons": 0, "carriers": "on or beside the defect", "formation_energy_in_hse06_ev": 1.41, "formation_energy_in_r2scan_ev": 1.21, "bonds_of_the_added_O": "O at 1.40, W at 2.03 Å", "O_atoms_that_moved_over_1.2_angstrom_and_may_have_moved_the_defect": 1, "new_bonds_between_anions": ["O58–O109 at 1.40 Å"], "other_minima": [{"uncorrected_energy_over_this_in_hse06_ev": 0.05, "unpaired_electrons": 0}], "unpaired_electrons_tried_in_either_method": [0, 2], "starts": {"HSE06": 2, "r²SCAN": 23}, "largest_force_ev_per_angstrom": 0.036, "relaxed_positions_of_atoms_that_moved_over_0.15_angstrom": {"O2": [3.74, 2.0, 2.94], "O5": [6.29, 10.12, 12.04], "O10": [-0.67, -0.16, 4.96], "O18": [3.01, 11.59, 7.93], "O19": [9.13, 4.65, 7.17], "O23": [8.64, 12.37, 5.27], "O37": [4.71, 11.17, 10.07], "O43": [11.12, 11.57, 5.02], "O45": [1.21, 7.29, 4.0], "O49": [2.88, 2.86, 6.17], "O50": [4.0, 9.16, 8.58], "O51": [3.18, 0.32, 6.19], "O53": [5.65, 1.06, 7.7], "O56": [-0.85, 10.82, 7.54], "O60": [5.4, 12.77, 8.07], "O62": [2.01, 3.94, 3.87], "O75": [5.19, 1.68, 5.03], "W82": [2.69, 4.52, 5.39], "W90": [4.7, 11.24, 8.2], "W104": [0.9, 0.06, 5.49], "O109": [5.09, 3.43, 7.05]}}, {"charge": "−1", "unpaired_electrons": 1, "carriers": "on or beside the defect", "formation_energy_in_hse06_ev": 3.73, "formation_energy_in_r2scan_ev": 2.62, "correction_included_in_hse06_ev": 0.03, "bonds_of_the_added_O": "W at 1.90 Å", "O_atoms_that_moved_over_1.2_angstrom_and_may_have_moved_the_defect": 1, "atoms_with_most_spin": [{"atom": "O109", "spin": 0.92}], "unpaired_electrons_tried_in_either_method": [1], "starts": {"HSE06": 1, "r²SCAN": 21}, "largest_force_ev_per_angstrom": 0.036, "relaxed_positions_of_atoms_that_moved_over_0.15_angstrom": {"O2": [3.72, 2.02, 2.98], "O7": [5.31, 0.63, 10.08], "O8": [7.62, 2.16, 10.0], "O14": [9.85, 1.8, 11.75], "O17": [3.17, 7.57, 2.33], "O20": [7.55, 2.54, 12.85], "O27": [7.71, -0.55, 10.11], "O37": [4.68, 11.22, 10.08], "O42": [6.2, 4.68, 14.82], "O45": [1.14, 7.38, 4.1], "O54": [0.4, 8.62, 13.64], "O56": [-0.86, 10.86, 7.61], "O60": [5.45, 12.9, 8.18], "O61": [3.25, 4.1, 13.44], "O67": [0.8, 3.57, 14.47], "O77": [2.09, 13.98, 10.32], "O80": [5.33, 12.96, 11.96], "O81": [1.16, 10.59, 11.76], "W83": [3.58, 1.28, 10.28], "W98": [1.4, 12.43, 11.18], "O109": [4.54, 2.79, 10.91]}}, {"charge": "−2", "unpaired_electrons": 0, "lowest_of_the_charges_tried_at_fermi_levels": "above 2.13 eV", "formation_energy_in_hse06_ev": 5.32, "formation_energy_in_r2scan_ev": 3.39, "correction_included_in_hse06_ev": 0.17, "bonds_of_the_added_O": "W at 1.69 Å", "O_atoms_that_moved_over_1.2_angstrom_and_may_have_moved_the_defect": 1, "unpaired_electrons_tried_in_either_method": [0, 2], "starts": {"HSE06": 2, "r²SCAN": 12}, "largest_force_ev_per_angstrom": 0.039, "relaxed_positions_of_atoms_that_moved_over_0.15_angstrom": {"O2": [3.68, 2.07, 2.99], "O6": [9.77, 3.45, 9.7], "O7": [5.23, 0.42, 9.99], "O8": [7.44, 2.06, 10.04], "O14": [9.7, 1.72, 11.7], "O17": [3.13, 7.58, 2.29], "O18": [3.07, 11.65, 7.86], "O20": [7.45, 2.51, 12.92], "O25": [2.93, 12.4, 12.12], "O27": [7.7, -0.65, 10.13], "O30": [7.43, 2.06, 3.58], "O33": [8.07, 4.85, 2.86], "O37": [4.68, 11.21, 10.08], "O42": [6.18, 4.73, 14.81], "O45": [1.15, 7.39, 4.12], "O46": [2.87, 8.27, 6.03], "O47": [2.51, 6.02, 0.44], "O51": [3.43, 0.05, 6.4], "O53": [5.78, 1.25, 7.62], "O54": [0.36, 8.64, 13.58], "O55": [9.31, 4.58, 12.06], "O56": [-0.88, 10.8, 7.6], "O57": [8.75, 0.58, 14.38], "O60": [5.49, 12.84, 8.16], "O61": [3.18, 4.05, 13.44], "O62": [2.0, 3.9, 4.01], "O66": [7.43, 4.68, 10.47], "O67": [0.73, 3.6, 14.51], "O74": [9.7, 2.83, 2.18], "O76": [3.52, 1.76, 8.59], "O77": [2.07, 14.03, 10.29], "O80": [5.33, 12.96, 11.99], "O81": [1.19, 10.6, 11.71], "W83": [3.71, 1.51, 10.42], "W86": [1.76, 9.2, 12.63], "W87": [6.92, 0.56, 9.25], "W92": [4.21, 1.51, 6.79], "W95": [7.48, 1.67, 14.46], "W98": [1.44, 12.57, 11.08], "W103": [7.16, 6.11, 14.64], "W106": [8.79, 3.21, 11.04], "W107": [2.3, 4.55, 14.77], "O109": [4.61, 2.86, 10.88]}}]}